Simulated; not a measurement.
{"material": "amorphous SiO₂/largely crystalline HfO₂ with an oxide layer of 50% Ca and 50% Mg", "family": "dipole layers between amorphous silica and largely crystalline hafnia", "design": {"dopant": "Mg", "codopant": "Ca", "share": 50}, "added_cations_1e14_per_cm2": {"Ca": 3.63, "Mg": 3.63}, "method": "Learned potentials made this structure. NEP89 quenched the two films, and PET-MAD relaxed them, and then, with every mass set to 25 u, melted the middle of the stack at 5000 K, held it at 3200 K for 4.5 ps, cooled it to 1400 K in 9 ps and then to 100 K, and relaxed it. r²SCAN at 500 eV (PAW, Γ point, dipole correction) then relaxed it for up to 12 steps, towards 0.12 eV/Å. Atoms tagged 0 stayed where the potentials put them, and those tagged 2 moved as one body. The undoped stacks' and crystalline oxides' values were calculated beforehand in the DFT code, with the same PAW files. A threshold shift is the vacuum step of a blank, which is the same stack with a layer of HfO₂, less this stack's.", "check_against_measurements": "This method missed its check: for six elements, differences between mean shifts were 0.32 V off, where 0.25 was allowed and predicting no change gives 0.44. That supports a large change's direction, and not its size. The other quantities are unchecked. No measured shift was compared for Ca.", "limits": "There is no silicon channel, gate metal or fixed charge, and the layer was put at the interface by hand. The potentials have no explicit long-range electrostatics. PET-MAD's energies favour large dipoles more than r²SCAN's do, so it probably exaggerates differences between layers. The slab's free faces can set its gap. The melt's height is fixed by an assumed volume for each oxide, which the added thickness mostly repeats.", "note": "This is one small glass. Its step scatters from glass to glass by 0.6 to 1.2 V, depending on the layer, so only the mean of many is a prediction. A state's shares are as the DFT code divides it among the atoms, and another division would give other shares.", "zero_of_the_shifts": "The blank only adds HfO₂ to HfO₂, which should shift nothing, yet its vacuum step lies 0.26 ± 0.05 V from that of the stack with no layer, for an unknown cause. So the zero of these shifts is unsure by about that much, and those from the blank were mostly more negative than the measured ones.", "threshold_shift_of_all_cells_V": {"mean": -0.598, "standard_error": 0.076, "cells": 128, "mean_from_the_stack_with_no_layer": -0.333}, "r2SCAN": {"vacuum_step_hafnia_less_silica_eV": -2.302, "slab_gap_eV": 3.098, "highest_filled_state_shares": {"Si": 0.04, "O": 0.94, "Hf": 0.0, "Ca": 0.02, "Mg": 0.0}, "lowest_empty_state_shares": {"Si": 0.0, "O": 0.39, "Hf": 0.61, "Ca": 0.0, "Mg": 0.0}, "threshold_shift_V": 0.909, "largest_force_left_eV_per_angstrom": 0.084, "dopants": {"Ca": {"effective_coordination_number": 4.36, "oxygen_bond_angstrom": 2.327, "share_of_its_oxygens_on_Si": 0.67, "share_of_its_oxygens_on_Hf": 0.4}, "Mg": {"effective_coordination_number": 4.54, "oxygen_bond_angstrom": 2.041, "share_of_its_oxygens_on_Si": 0.12, "share_of_its_oxygens_on_Hf": 0.94}}, "Si_O_Si_bridges": 42, "oxygens_on_one_Si": 12, "O_O_bonds": 0}, "structure_from_the_learned_potentials": {"cell_angstrom": [10.5, 10.5, 28.0], "elements": "Si O O O O O O O O O Si Si O Si O O O O O Si O O Si Si Si O O Si O O O O O Si Si Si Si O O O Si O Si O O Si O Si O O O O O O O Si Si O O Si O Si Si O O Si O O O O O Si Hf Hf O Hf Hf O O O Hf O Hf O O O O O O O O O O O Hf Hf O O O O O O O O O O O Hf O O O Hf O Hf Hf O Hf O O Hf O Hf Hf O O Hf O O Hf O O Hf Hf O Hf O O O Hf O Hf O O Hf O O Ca Ca O Mg O O O Mg Ca Ca Mg O O Mg", "tags": "0100100000001111101000011001101000111101010101101010101100100110000111101112121222122222222111221122211212211212121112121222111221112121111212211111111111111111", "positions_angstrom": [[1.001, 0.464, 6.059], [0.775, 9.07, 9.577], [0.733, 9.462, 5.432], [10.414, 1.648, 5.718], [9.901, 7.818, 11.539], [9.079, 9.995, 8.396], [3.467, 5.588, 7.271], [7.79, 6.24, 5.071], [2.524, 7.428, 5.446], [0.857, 7.606, 7.384], [3.625, 1.691, 6.523], [9.263, 5.832, 5.654], [8.712, 0.977, 12.02], [5.576, 8.451, 10.393], [7.981, 3.626, 12.268], [4.065, 2.612, 15.22], [6.316, 1.375, 15.909], [1.061, 4.887, 7.621], [0.75, 0.222, 12.645], [0.24, 6.236, 8.014], [2.949, 3.075, 7.009], [9.174, 3.035, 7.751], [0.988, 7.881, 5.782], [5.621, 2.829, 15.631], [3.066, 4.535, 11.069], [4.939, 6.402, 5.123], [7.831, 2.153, 5.693], [10.371, 1.169, 11.72], [0.353, 6.466, 9.629], [4.55, 7.909, 7.203], [4.595, 1.494, 10.123], [6.599, 3.22, 7.751], [0.977, 0.293, 7.665], [2.572, 4.368, 7.884], [7.655, 2.222, 11.575], [0.092, 10.364, 8.936], [0.698, 3.883, 12.903], [7.145, 9.07, 10.322], [10.41, 6.859, 5.061], [3.826, 5.933, 11.379], [3.802, 6.824, 6.238], [7.743, 2.274, 9.959], [9.294, 2.764, 6.127], [8.087, 4.79, 9.405], [5.089, 1.95, 5.855], [3.43, 7.335, 12.087], [2.85, 4.237, 9.482], [7.906, 3.385, 8.728], [1.646, 4.723, 11.849], [3.947, 0.714, 7.756], [4.599, 9.476, 9.634], [9.305, 6.053, 7.278], [0.034, 0.962, 10.103], [6.349, 5.993, 7.233], [10.021, 4.84, 13.491], [4.615, 1.898, 11.693], [7.565, 9.588, 8.727], [6.233, 4.165, 5.296], [1.587, 3.169, 14.01], [6.339, 5.727, 5.626], [6.504, 0.295, 8.501], [4.936, 0.425, 8.974], [0.649, 7.828, 10.567], [2.498, 0.951, 5.611], [7.126, 8.416, 7.708], [6.422, 2.822, 6.164], [9.533, 4.225, 5.401], [0.079, 2.757, 11.908], [5.666, 7.106, 9.514], [2.077, 7.868, 11.374], [3.309, 7.452, 13.666], [5.906, 7.376, 7.938], [3.586, 10.338, 17.369], [1.686, 2.934, 18.725], [2.066, 6.554, 17.782], [8.852, 7.045, 22.51], [5.582, 8.072, 18.689], [1.848, 8.299, 20.926], [3.604, 9.055, 19.108], [1.852, 0.324, 21.12], [3.601, 9.711, 21.409], [5.351, 8.299, 20.928], [0.306, 0.238, 17.187], [0.104, 5.895, 22.934], [3.601, 3.088, 22.881], [8.851, 5.572, 21.124], [0.101, 8.335, 22.882], [5.35, 3.048, 20.924], [7.097, 3.087, 22.88], [7.101, 8.337, 22.885], [3.602, 0.648, 22.934], [5.483, 9.345, 17.103], [2.124, 1.163, 17.938], [9.783, 7.305, 16.951], [3.602, 4.46, 21.409], [0.101, 9.71, 21.412], [6.468, 3.755, 14.615], [4.749, 1.174, 18.306], [0.102, 3.086, 22.879], [7.1, 0.648, 22.939], [1.852, 3.05, 20.924], [7.028, 4.349, 19.3], [8.795, 9.748, 17.1], [3.602, 5.897, 22.937], [8.896, 4.574, 17.33], [8.85, 8.299, 20.928], [5.353, 0.324, 21.12], [8.373, 8.116, 15.679], [7.396, 7.223, 18.16], [5.35, 5.574, 21.121], [7.437, 6.273, 15.468], [7.101, 9.71, 21.414], [9.656, 8.479, 14.347], [1.853, 7.044, 22.508], [5.495, 2.889, 18.842], [0.994, 0.636, 15.402], [7.998, 4.86, 13.928], [8.85, 0.323, 21.125], [3.576, 3.896, 19.164], [5.352, 1.795, 22.508], [6.86, 8.941, 14.472], [8.851, 1.795, 22.509], [5.351, 7.045, 22.51], [7.1, 5.898, 22.934], [10.248, 1.93, 18.171], [8.762, 3.206, 18.778], [4.973, 6.415, 17.857], [0.102, 0.647, 22.935], [1.852, 1.796, 22.508], [1.649, 4.164, 17.218], [10.476, 6.95, 19.287], [1.68, 8.135, 18.841], [7.1, 4.461, 21.409], [0.128, 9.593, 19.188], [0.102, 4.46, 21.409], [3.707, 1.057, 12.727], [7.158, 9.478, 19.311], [0.116, 4.239, 19.332], [8.943, 8.318, 18.771], [1.854, 5.574, 21.118], [0.169, 5.631, 17.714], [3.597, 8.338, 22.88], [8.85, 3.049, 20.926], [2.624, 1.53, 14.381], [3.641, 10.405, 15.351], [4.036, 3.418, 11.715], [8.389, 9.069, 12.567], [5.667, 7.068, 14.016], [1.762, 9.248, 17.158], [6.895, 0.272, 17.66], [7.304, 1.895, 18.588], [5.538, 3.804, 17.007], [7.431, 6.306, 12.786], [6.898, 5.473, 17.358], [8.934, 5.646, 11.109], [1.294, 8.988, 14.022], [3.472, 5.204, 17.583], [4.913, 8.165, 11.84], [6.187, 1.713, 12.115], [5.589, 10.257, 15.098]]}, "structure_after_r2SCAN": {"cell_angstrom": [10.5, 10.5, 28.0], "elements": "Si O O O O O O O O O Si Si O Si O O O O O Si O O Si Si Si O O Si O O O O O Si Si Si Si O O O Si O Si O O Si O Si O O O O O O O Si Si O O Si O Si Si O O Si O O O O O Si Hf Hf O Hf Hf O O O Hf O Hf O O O O O O O O O O O Hf Hf O O O O O O O O O O O Hf O O O Hf O Hf Hf O Hf O O Hf O Hf Hf O O Hf O O Hf O O Hf Hf O Hf O O O Hf O Hf O O Hf O O Ca Ca O Mg O O O Mg Ca Ca Mg O O Mg", "tags": "0100100000001111101000011001101000111101010101101010101100100110000111101112121222122222222111221122211212211212121112121222111221112121111212211111111111111111", "positions_angstrom": [[1.001, 0.464, 6.059], [0.768, 9.091, 9.62], [0.733, 9.462, 5.432], [10.414, 1.648, 5.718], [9.936, 7.704, 11.526], [9.079, 9.995, 8.396], [3.467, 5.588, 7.271], [7.79, 6.24, 5.071], [2.524, 7.428, 5.446], [0.857, 7.606, 7.384], [3.625, 1.691, 6.523], [9.263, 5.832, 5.654], [8.671, 1.018, 11.982], [5.624, 8.451, 10.391], [8.151, 3.657, 12.204], [4.462, 2.645, 15.314], [6.722, 1.315, 15.973], [1.061, 4.887, 7.621], [0.379, -0.199, 12.46], [0.24, 6.236, 8.014], [2.949, 3.075, 7.009], [9.174, 3.035, 7.751], [0.988, 7.881, 5.782], [6.031, 2.763, 15.697], [3.092, 4.512, 11.044], [4.939, 6.402, 5.123], [7.831, 2.153, 5.693], [10.32, 1.066, 11.688], [0.421, 6.464, 9.619], [4.55, 7.909, 7.203], [4.604, 1.463, 10.146], [6.599, 3.22, 7.751], [0.977, 0.293, 7.665], [2.572, 4.368, 7.884], [7.667, 2.276, 11.557], [0.089, 10.37, 8.934], [0.906, 3.754, 13.009], [7.178, 9.073, 10.316], [10.41, 6.859, 5.061], [3.838, 5.923, 11.31], [3.802, 6.824, 6.238], [7.716, 2.285, 9.944], [9.294, 2.764, 6.127], [8.082, 4.798, 9.378], [5.089, 1.95, 5.855], [3.506, 7.297, 12.077], [2.856, 4.206, 9.471], [7.906, 3.385, 8.728], [1.69, 4.622, 11.856], [3.947, 0.714, 7.756], [4.619, 9.466, 9.651], [9.305, 6.053, 7.278], [0.024, 1.018, 10.065], [6.349, 5.993, 7.233], [10.235, 4.687, 13.633], [4.642, 1.914, 11.694], [7.565, 9.588, 8.727], [6.233, 4.165, 5.296], [1.914, 3.164, 14.102], [6.339, 5.727, 5.626], [6.504, 0.295, 8.501], [4.938, 0.413, 8.974], [0.692, 7.816, 10.579], [2.498, 0.951, 5.611], [7.126, 8.416, 7.708], [6.422, 2.822, 6.164], [9.533, 4.225, 5.401], [0.306, 2.514, 12.157], [5.685, 7.105, 9.516], [2.117, 7.863, 11.424], [3.434, 7.383, 13.66], [5.906, 7.376, 7.938], [4.032, 10.244, 17.408], [2.138, 2.834, 18.716], [2.503, 6.46, 17.765], [9.314, 6.915, 22.518], [6.027, 7.97, 18.718], [2.31, 8.17, 20.933], [4.051, 8.947, 19.139], [2.314, 0.195, 21.128], [4.063, 9.582, 21.417], [5.813, 8.17, 20.935], [0.735, 0.123, 17.172], [0.566, 5.766, 22.941], [4.063, 2.959, 22.888], [9.313, 5.443, 21.132], [0.563, 8.205, 22.89], [5.812, 2.919, 20.932], [7.559, 2.958, 22.888], [7.562, 8.208, 22.893], [4.064, 0.519, 22.942], [5.933, 9.247, 17.126], [2.567, 1.119, 17.796], [10.165, 7.2, 16.972], [4.063, 4.33, 21.417], [0.563, 9.58, 21.42], [6.849, 3.643, 14.646], [5.17, 1.066, 18.385], [0.564, 2.957, 22.886], [7.562, 0.518, 22.946], [2.314, 2.92, 20.932], [7.492, 4.234, 19.321], [9.226, 9.652, 17.096], [4.064, 5.768, 22.944], [9.346, 4.462, 17.344], [9.312, 8.17, 20.935], [5.815, 0.194, 21.128], [8.717, 8.003, 15.696], [7.828, 7.084, 18.257], [5.812, 5.444, 21.129], [7.753, 6.192, 15.514], [7.563, 9.58, 21.422], [9.97, 8.274, 14.349], [2.315, 6.915, 22.515], [5.954, 2.776, 18.87], [1.343, 0.494, 15.326], [8.236, 4.837, 13.923], [9.312, 0.194, 21.133], [4.026, 3.798, 19.182], [5.814, 1.665, 22.516], [7.217, 8.878, 14.5], [9.313, 1.666, 22.517], [5.813, 6.915, 22.518], [7.562, 5.769, 22.942], [10.703, 1.806, 18.187], [9.224, 3.092, 18.782], [5.398, 6.33, 17.891], [0.564, 0.518, 22.942], [2.314, 1.667, 22.515], [2.098, 4.051, 17.221], [10.93, 6.837, 19.283], [2.131, 8.026, 18.846], [7.562, 4.331, 21.417], [0.578, 9.481, 19.19], [0.564, 4.331, 21.416], [3.737, 1.084, 12.764], [7.616, 9.373, 19.321], [0.576, 4.134, 19.331], [9.388, 8.202, 18.772], [2.316, 5.445, 21.125], [0.605, 5.535, 17.706], [4.059, 8.209, 22.887], [9.312, 2.92, 20.933], [2.995, 1.569, 14.558], [4.098, 10.43, 15.415], [4.081, 3.428, 11.702], [8.723, 9.136, 12.628], [5.884, 7.104, 13.986], [2.207, 9.168, 17.184], [7.354, 0.162, 17.707], [7.755, 1.787, 18.615], [5.996, 3.729, 17.066], [7.562, 6.266, 12.815], [7.322, 5.372, 17.4], [8.959, 5.655, 11.047], [1.503, 8.95, 13.861], [3.916, 5.103, 17.606], [4.978, 8.138, 11.841], [6.204, 1.822, 12.146], [6.023, 10.207, 15.174]]}, "run_times": ["melt and quench of 2 cells with the learned potential PET-MAD, 64 runs (160 atoms): 2,110 to 10,808 s each on 4 vCPUs (AMD EPYC, Intel Xeon).", "r²SCAN relaxation, 128 runs (160 atoms): 82 to 822 s each on 16 vCPUs (AMD EPYC, Intel Xeon).", "HSE06 single point, 4 runs (160 atoms): 378 to 899 s each on 16 vCPUs (AMD EPYC, Intel Xeon)."]}